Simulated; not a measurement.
{"step": "(Cp)* → cyclo[CCHCHCHCH]* + H*", "abbreviations": {"Cp": "cyclopentadienyl, C5H5"}, "face": "TiSi(210)", "about": "Part of a network of reactions for the thermal atomic layer deposition of TiSi on itself. The slab was cut from the crystal at rev-vdW-DF2's lattice (a = 6.520, b = 3.632, c = 4.994 Å), and is 8.2 Å thick, with its lowest 56% of atoms held and Si outermost. In rev-vdW-DF2 it had the lowest surface energy of 38 endings of 9 low-index faces that aren't polar, each in its smallest cell, at chemical potentials midway between those of the film's equilibria with its two neighbouring solids. In rev-vdW-DF2's tests of this slab with Cl, CO and an adatom, a finer k-mesh than the energies' moved an energy of adsorption by up to 0.005 eV (0.3%), a wider cell (where the site was the same) by 0.006 eV (0.4%), and more held layers by 0.03 eV (1.6%), where the percentages are of those energies' mean size.", "method": "Plane-wave PAW DFT in our DFT code. rev-vdW-DF2 made the structures and vibrations, from starts that learned potentials proposed, and r²SCAN+rVV10, optB88-vdW and RPBE are single points on those structures. optB88-vdW is close kin to rev-vdW-DF2, so their agreement shows little, and RPBE has no dispersion, so it binds large fragments too weakly. A star marks what is adsorbed. Each fragment is alone in its cell on a clean face, where a film that grows is crowded and rough. Energies are electronic, with no zero-point energy unless they say so. The slab is Ti32Si32, with its lowest 36 atoms held, in a cell of 0.97 nm² by 25 Å, with a dipole correction. Its k-mesh is 2×2 shifted for structures and 3×3 shifted for energies, which are extrapolated from a Gaussian smearing of 0.2 eV. Each energy had a search for lower electronic states. rev-vdW-DF2's also tested for a magnet, and the other methods have spin only where it found one. Wavenumbers are with the slab held still, so by the reduced mass the stretch of a bond to one of its atoms is too low, by up to about half where that atom is much the lighter. Reactants and products are each at their lowest found, and apart, from runs that aren't among those timed here. Atoms count as bonded within 1.22 times the sum of their covalent radii plus 0.1 Å, and hollows of different stacking aren't told apart.", "search": "The learned potential PET-MAD began 18 scans and 40 guesses with the bonds half made, and refined the lowest, which it also tried at 24 other places. Another learned potential climbed from 32 copies of the lowest tops. DFT tried 4 of the lowest paths, and a lower one may exist. Moves between sites and conformers are taken to be faster than the step. One calculator jumped between all these structures, which is the likely cause of any warning on its trajectory's energy.", "known_errors": ["Against 15 barriers of small molecules on Ru, Rh, Ir and NiAl, derived from measurements (three are those of functionals that match molecular beams, one of them RPBE), the mean absolute error was 0.41 eV (46% of the mean size) in rev-vdW-DF2, 0.50 (55%) in r²SCAN+rVV10, 0.35 (39%) in optB88-vdW and 0.16 (18%) in RPBE. On average rev-vdW-DF2 put the 7 from the gas 0.56 eV (77%) too low, the 5 splittings on the surface 0.29 eV (31%) too low and the 3 recombinations 0.28 eV (22%) too high. In rev-vdW-DF2, 29 differences between them of over 0.2 eV (0.87 on average) were 58% off, and 86% had the right sign. So rev-vdW-DF2 missed our pass mark (0.2 eV and 25%, with differences under 50% off and 85% right in sign). RPBE met it. Trends between faces are barely tested. No measured case had a halogen, a precursor or a large ligand, or was on Mo or a silicide.", "A random 162 steps were searched again on PET-MAD alone, about three times as hard and from another seed. In rev-vdW-DF2 its top was over 0.1 eV lower (about 14% of a typical barrier) in 24, and that much higher in 11. Only 10 of the lower ones were converged saddles that lead to the products, and those were at most 0.5 eV lower.", "As a test of the program alone, VASP made r²SCAN+rVV10 single points on the same structures for 1099 steps of smaller fragments without spin. Its barriers differed from our DFT code's by a mean 0.004 eV (0.6% of their mean size), and by at most 0.03."], "outcome": "The top is a saddle that was converged on DFT's forces, with a negative curvature along its mode. DFT relaxations from its two sides gave the structures before and after it. Those could stop at 0.05 eV/Å, so either may be a shelf and no true minimum.", "top_above_the_reactants_eV": {"rev-vdW-DF2": 1.41, "r²SCAN+rVV10": 1.51, "optB88-vdW": 1.56, "RPBE": 1.73, "range": "0.32 eV, 21% of their mean size (0.15 eV without RPBE)"}, "reaction_energy_eV": {"rev-vdW-DF2": -0.05, "r²SCAN+rVV10": -0.07, "optB88-vdW": 0.05, "RPBE": 0.29, "range": "0.36 eV, 313% of their mean size (0.12 eV without RPBE)", "signs": "differ"}, "rates": {"about": "By transition-state theory, at kT/h over the highest in free energy of the top and the two sides, with no tunnelling, diffusion or count of equivalent paths. Where two fragments meet, a constant is per site, and is to be multiplied by both coverages. The adsorbate's atoms vibrate harmonically on a rigid slab, with imaginary modes and those under 50 cm⁻¹ raised to that, which understates the entropy of what is loosely bound.", "°C": [200, 300, 400], "forward": {"rev-vdW-DF2_zero_point_change_to_the_top_eV": -0.21, "rev-vdW-DF2_prefactor_over_the_top_at_300_°C_per_s": "2.4e+12", "log10_rate_constant_per_s": {"rev-vdW-DF2": [-0.4, 1.9, 3.5], "r²SCAN+rVV10": [-1.5, 1.0, 2.7], "optB88-vdW": [-2.0, 0.5, 2.4], "RPBE": [-3.8, -0.9, 1.1], "range": [3.4, 2.8, 2.4], "range_without_RPBE": [1.6, 1.4, 1.1]}}, "backward": {"rev-vdW-DF2_zero_point_change_to_the_top_eV": -0.08, "rev-vdW-DF2_prefactor_over_the_top_at_300_°C_per_s": "1.7e+13", "log10_rate_constant_per_s": {"rev-vdW-DF2": [-1.5, 1.1, 3.0], "r²SCAN+rVV10": [-2.9, 0.0, 2.0], "optB88-vdW": [-2.2, 0.6, 2.5], "RPBE": [-1.4, 1.2, 3.1], "range": [1.5, 1.2, 1.1], "range_without_RPBE": [1.4, 1.1, 1.0]}}}, "in_rev-vdW-DF2": {"apart": {"(Cp)*": "C to 1 Ti (×5)", "cyclo[CCHCHCHCH]*": "C to 1 Si and 1 Ti; C to 1 Ti (×4)", "H*": "H to 1 Si and 2 Ti"}, "along_the_path": {"before": {"eV_against_the_top_on_the_structures_mesh": -1.41, "parting_C9–H10_Å": 1.09, "bonded": "C to 1 Ti (×5)"}, "top": {"eV_against_the_top_on_the_structures_mesh": 0.0, "parting_C9–H10_Å": 1.61, "bonded": "C to 1 Si and 1 Ti; C to 1 Ti (×3); C to 2 Ti; H to 1 Ti"}, "after": {"eV_against_the_top_on_the_structures_mesh": -0.36, "parting_C9–H10_Å": 2.32, "bonded": "C to 1 Si and 1 Ti; C to 1 Ti (×3); C to 2 Ti; H to 1 Si and 2 Ti"}}, "at_the_top": {"bonds_to_the_slab_Å": {"C1–Si(s)": [2.21], "C1–Ti(s)": [2.33], "C3–Ti(s)": [2.43], "C5–Ti(s)": [2.46], "C7–Ti(s)": [2.37], "C9–Ti(s)": [2.25, 2.27], "H10–Ti(s)": [1.84]}, "own_bonds_Å": {"C1–C3": 1.45, "C3–C5": 1.4, "C5–C7": 1.42, "C1–C9": 1.47, "C7–C9": 1.44}, "bader_charge_e": -1.14, "bader_charges_e": {"C1": -0.36, "C3": -0.13, "C5": -0.1, "C7": -0.16, "C9": -0.43}, "work_function_eV": {"clean": 4.59, "with_it": 4.04}, "d_band_centre_of_the_bonded_atoms_when_clean_eV": 1.05, "largest_move_of_a_slab_atom_Å": 0.41, "wavenumbers_cm-1": "1098i 133 160 169 235 288 341 565 571 615 726 765 797 815 829 883 959 1002 1050 1085 1134 1210 1299 1361 1419 1450 3020 3113 3122 3140", "structure_Å": "C1 0.00 0.00 1.64; H2 0.94 0.49 1.92; C3 -1.26 0.36 2.27; H4 -1.53 1.35 2.63; C5 -2.03 -0.81 2.35; H6 -3.02 -0.88 2.79; C7 -1.31 -1.88 1.76; H8 -1.65 -2.91 1.74; C9 -0.05 -1.41 1.23; H10 0.74 -2.73 0.77; Ti(s) -1.57 -0.35 -0.03; Si(s) 0.46 1.20 -0.15; Ti(s) 1.10 -1.69 -0.71"}}, "run_times": ["a search for a fragment's poses with the learned potential PET-MAD (74 atoms): 380 s on 16 vCPUs (Intel Xeon).", "a search for a step's saddles with the learned potential PET-MAD (74 atoms): 896 s on 16 vCPUs (AMD EPYC).", "rev-vdW-DF2 search for a saddle and its ends in our DFT code, with the learned potential PET-MAD choosing the steps, 2 runs (74 atoms): 493 to 789 s each on 16 vCPUs (AMD EPYC).", "rev-vdW-DF2 relaxation of a slab in our DFT code (64 atoms): 52 s on 16 vCPUs (Intel Xeon).", "rev-vdW-DF2 single point on a slab in our DFT code, with a search for lower electronic states, 3 runs (64 to 74 atoms): 60 to 227 s each on 16 vCPUs (AMD EPYC, Intel Xeon).", "r²SCAN+rVV10 single point on a slab in our DFT code, with a search for lower electronic states, 2 runs (64 to 74 atoms): 334 to 346 s each on 16 vCPUs (Intel Xeon).", "optB88-vdW single point on a slab in our DFT code, with a search for lower electronic states, 2 runs (64 to 74 atoms): 72 to 110 s each on 16 vCPUs (Intel Xeon).", "RPBE single point on a slab in our DFT code, with a search for lower electronic states, 2 runs (64 to 74 atoms): 32 to 97 s each on 16 vCPUs (Intel Xeon).", "searches for saddles and their ends with a learned potential, and not DFT (74 atoms): 21 s on one shared H100.", "rev-vdW-DF2 force constants of an adsorbate by finite differences in our DFT code, 2 runs (74 atoms): 289 to 302 s each on 16 vCPUs (AMD EPYC)."]}